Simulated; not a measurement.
{"reaction": "[Au(H₂O)₄]³⁺ + C₃H₄N₂ ⇌ [Au(C₃H₄N₂)(H₂O)₃]³⁺ + H₂O", "what": "Binding of C₃H₄N₂, to give Au(III) with 1 × imidazole, at a net charge of +3", "ligand": {"name": "imidazole", "as_a_neutral_molecule": "C₃H₄N₂", "SMILES_without_its_movable_protons,_and_with_its_donors_numbered": "c1c[n-:1]c[n:2]1"}, "about": "An equilibrium in water at 25 °C and infinite dilution, of the sort that decides what wet etches, cleans and polishes dissolve and keep in solution. A complex here has one central atom, and is given in its lowest form found, with whatever number of bound waters that has. Ions and ligands are crossed to fill series, so many of these species would really precipitate, polymerise or react further, or form too slowly to be seen, and none of that is considered.", "series": ["Binding of C₃H₄N₂, to give M(III) with 1 × imidazole, at a net charge of +3", "Binding of L, with a charge of 0, to give Au(III) with 1 × L, at a net charge of +3", "Binding of C₃H₄N₂, to give Au(III) with n × imidazole, at a net charge of +3"], "method": {"solvent": "There are two models of the water, both inside a continuum. The fuller one gives each solute 12 explicit outer waters, beyond any that are bound to its centre. The other has no outer waters. The continuum has no hydrogen bonds, and hydrates small or highly charged ions too weakly, so without outer waters a reaction that neutralises charge is often too favourable by many powers of ten.", "structures": "The learned potential OrbMol-v2, with a cheap continuum and corrections from DFT, searched the number of bound waters, the donors, the protons' places, the shape and the conformation. The lowest forms were then relaxed in B3LYP-D4 by PySCF, in C-PCM water with SMD's radii, with def2-SVP on H to F, def2-TZVP on heavier atoms (less the main groups' f functions), and diffuse functions on N, chalcogens and halogens. They were ranked by their free energy in ωB97M-V, the main method, less 8 kJ/mol for each bound water, which is our estimate of its gain from outer waters. The lowest was given outer waters, as were any close second and any likely form with one or two more bound waters, which may last only among outer ones. The lowest of those was then taken, by that method and the potential's vibrations, or by DFT's own where those were in doubt. It's used in every method. The model with no outer waters uses the form from which that cluster was begun, which needn't be its own lowest. Except under its clusters, a species is described below as it is with no outer waters.", "outer_waters": "The learned potential searched about 250 arrangements of the outer waters on that form, and B3LYP-D4 relaxed the whole of the likeliest cluster in which the solute keeps its protons and ligands. Its vibrations are from one-sided differences of DFT's forces, less the potential's estimate of their anharmonic error. A solute X has the chemical potential of X(H₂O)₁₂, less that of (H₂O)₁₂ at a twelfth of the liquid's concentration. One minimum so stands for the liquid's many arrangements. Bound waters may come off as it relaxes, which leaves more than 12 outer ones, and those further ones are subtracted at water's own chemical potential. The solute's conformation isn't searched again among the waters, so it may keep an inner hydrogen bond that they would really open. A free ligand, or an ion with only water's ligands, usually has the mean of two or three independent searches. Any CCSD(T) value with outer waters is ωB97M-V's, plus what CCSD(T) changes in the reaction without them, in which each proton is for this counted as H₃O⁺ less H₂O. There is none if a species has another form among the waters.", "free_energies": "All methods share the terms for nuclear motion: a rigid rotor with B3LYP-D4's unscaled harmonic vibrations, from differences of its forces, with Grimme's free-rotor entropy for modes under about 100 cm⁻¹. Small imaginary wavenumbers, which waters' nearly free turns often give, count as real. The terms include the spin's multiplicity and the symmetry number, which for a complex and its clusters is that of its donors on the nearest ideal polyhedron, halved if it's chiral and its ligand isn't. A linear complex has the whole molecule's, if that is larger. Other forms, conformers and orbital degeneracy aren't counted. Solutes are at 1 mol/L, and water is the pure liquid.", "energies": "Final energies are single points by PySCF, in the def2-TZVPD basis with density fitting, in SMD's continuum of water at 25 °C, with SMD18's radii for Br and I and at least 2 Å for each metal. Elements past Kr have def2's scalar-relativistic core potentials, and there is no other relativity, no spin–orbit coupling and no counterpoise correction. The second continuum is C-PCM, with 1.2 times the van der Waals radii (1.32 Å for H, and at least 2.4 Å for metals) and no surface tensions. The values in a vacuum are on the same structures. There most ions with two or more negative charges don't bind their last electrons, which only the basis holds in. CCSD(T) is a composite estimate of its basis limit in a vacuum, with ωB97M-V's solvation energy added: Hartree–Fock in quadruple zeta, MP2's correlation extrapolated from triple and quadruple zeta (both by PySCF), and Psi4's DLPNO-CCSD(T) less its local MP2 in triple zeta, with its normal cut-offs, but for a tight one on pairs and looser ones on triples. The bases are jun-cc-pV(n+d)Z for H, B to F and Al to Cl, cc-pwCVnZ for the d block, and aug-cc-pwCVnZ less its highest diffuse shell for the heavier p block, with core potentials from Cu on. The d block's outer cores and the heavier p block's d shells are correlated, and other cores are frozen. On 14 small reactions of ours, the local approximation was 0.014 eV (0.6% of their mean size) from canonical CCSD(T) on average, and at most 0.04 eV (3%), and bound every complex a little too weakly.", "water": "With outer waters, a water molecule's chemical potential is the step from (H₂O)₁₂ to (H₂O)₁₃, by the means of about 16 searches of each. Without them, it's that of one molecule in the continuum, at 55.34 mol/L.", "properties": "Charges, spins and Wiberg's bond orders are of ωB97M-V's orbitals in SMD, in intrinsic atomic orbitals that are built on the free atoms' Hartree–Fock orbitals. The frontier levels are that calculation's too, where the lowest empty one is often a diffuse state, and the dipole is about the centre of mass.", "tests": "Of 464 species that were searched again with twice the starts, 13 came out over 14 kJ/mol lower with outer waters, which is 2.5 powers of ten in a constant, and 13 as much higher. The largest fall was 25 kJ/mol. Of 925 searches of outer waters on ions that had several, 1 ended over 25 kJ/mol above their middle one, or the lower of two. Such a stray is left out, but wouldn't be noticed in a complex with a ligand, which nearly always has only one. In 189 reactions with no outer waters, ωB97M-V/def2-QZVPPD was 2.9 kJ/mol from the main method on average (4.2% of their free energies' mean size). In 189 reactions with no outer waters, ωB97M-V by Psi4 was 0.9 kJ/mol from the main method on average (1.3% of their free energies' mean size).", "runs": "The runs below include those on rival forms, whose warnings needn't apply to the forms that are used."}, "results": [{"model": "with 12 outer waters", "equation": "[Au(H₂O)₄]³⁺ + C₃H₄N₂ ⇌ [Au(C₃H₄N₂)(H₂O)₃]³⁺ + H₂O", "known_error": "Against 553 binding constants that were measured, or follow from measured constants, ωB97M-V's values with 12 outer waters were 2.5 powers of ten off on average (50% of their mean size), with a mean error of +1.8. The other methods' average misses were: PBE0-D3(BJ) 3.3, r²SCAN-D4 2.9, CCSD(T) 2.5 (on 131). Between like-charged cases that differ only in the ion or the ligand, the 2741 changes were off by 67% of their measured mean size, and 92% of the 1754 of a power of ten or more had the right sign. Within one oxidation state, the 2708 changes were off by 67% of their measured mean size, and 92% of the 1736 of a power of ten or more had the right sign. The check of ωB97M-V, whose marks were 2 powers of ten, 50% and 85%, was missed. For the 270 with a ligand that we class, like this one, as binding by one donor, the mean error was +0.3, with a standard deviation of 1.9. For the 24 with this ligand, the mean error was +1.0, with a standard deviation of 1.2. Too few have this case's charges or this ion to give an error for those.", "scatter": "Independent searches of one solute's outer waters scatter by about 6 kJ/mol, which here is a standard deviation of about 1.3 in the value.", "log₁₀ K of binding": {"ωB97M-V": 13.2, "PBE0-D3(BJ)": 13.4, "r²SCAN-D4": 12.8, "CCSD(T)": 14.6}, "agreement": "The 4 methods agree in sign, and span 1.8, or 14% of ωB97M-V's value. They share the structures and the model of the water, whose errors aren't in that spread."}, {"model": "with no outer waters", "equation": "[Au(H₂O)₄]³⁺ + C₃H₄N₂ ⇌ [Au(C₃H₄N₂)(H₂O)₃]³⁺ + H₂O", "known_error": "Against 553 binding constants that were measured, or follow from measured constants, ωB97M-V's values with no outer waters were 9.3 powers of ten off on average (185% of their mean size), with a mean error of +9.3. The other methods' average misses were: PBE0-D3(BJ) 10.0, r²SCAN-D4 10.1, LC-ωPBE-D3(BJ) 10.4, CCSD(T) 9.1 (on 188). Between like-charged cases that differ only in the ion or the ligand, the 2741 changes were off by 121% of their measured mean size, and 93% of the 1754 of a power of ten or more had the right sign. Within one oxidation state, the 2708 changes were off by 120% of their measured mean size, and 93% of the 1736 of a power of ten or more had the right sign. The check of ωB97M-V, whose marks were 2 powers of ten, 50% and 85%, was missed. For the 270 with a ligand that we class, like this one, as binding by one donor, the mean error was +6.9, with a standard deviation of 5.1. For the 24 with this ligand, the mean error was +1.2, with a standard deviation of 1.1. Too few have this case's charges or this ion to give an error for those.", "log₁₀ K of binding": {"ωB97M-V": 20.8, "PBE0-D3(BJ)": 21.9, "r²SCAN-D4": 20.8, "LC-ωPBE-D3(BJ)": 22.6, "CCSD(T)": 22.2}, "agreement": "The 5 methods agree in sign, and span 1.8, or 9% of ωB97M-V's value. They share the structures and the model of the water, whose errors aren't in that spread.", "in_another_continuum": {"ωB97M-V in C-PCM": 28.3}}], "free_energy's_parts_kJ_per_mol": {"ωB97M-V energy in a vacuum": -430.2, "ωB97M-V SMD solvation": 299.9, "B3LYP-D4 nuclear motion, with spin and symmetry": 11.4, "total with no outer waters": -118.9, "ωB97M-V change to the model with outer waters": 43.3, "total with 12 outer waters": -75.6}, "species": [{"species": "[Au(H₂O)₄]³⁺", "spin": "singlet", "spins_tried": ["singlet"], "coordination_number": 4, "shape": "square planar", "bonds_to_the_centre": [{"donor": "H₂O", "B3LYP-D4_lengths_Å": [2.005, 2.006, 2.009, 2.01], "ωB97M-V_bond_orders": [0.42, 0.42, 0.41, 0.41]}], "ωB97M-V_charges_e": {"Au": 1.64, "H₂O, on average": 0.34}, "most_positive_proton": {"on": "O", "ωB97M-V_charge_e": 0.486, "B3LYP-D4_bond_length_Å": 0.983}, "ωB97M-V_levels_eV": {"highest filled": -14.018, "lowest empty": -3.319}, "ωB97M-V_dipole_D": 3.9, "ωB97M-V_SMD_solvation_energy_kJ_per_mol": -2178.4, "CCSD_T1_diagnostic": 0.0157, "B3LYP-D4_zero_point_energy_kJ_per_mol": 276.8, "B3LYP-D4_symmetric_stretch_of_the_bonds_to_the_centre_cm⁻¹": 516, "symmetry_number": 8, "searched": {"relaxations by the learned potential": 264, "constitutions ranked by DFT": 4, "forms that DFT began to relax": 7}, "its_clusters_with_outer_waters": [{"hydrogen_bonds_given_to_the_outer_waters": 8, "hydrogen_bonds_taken_from_them": 1, "ωB97M-V_charge_on_them_e": 1.13, "B3LYP-D4_bonds_to_the_centre_Å": {"H₂O": [1.992, 2.002, 2.002, 2.007]}, "ωB97M-V_chemical_potential_less_that_with_no_outer_waters_kJ_per_mol": -177.4}, {"hydrogen_bonds_given_to_the_outer_waters": 8, "hydrogen_bonds_taken_from_them": 0, "ωB97M-V_charge_on_them_e": 1.13, "B3LYP-D4_bonds_to_the_centre_Å": {"H₂O": [1.994, 1.999, 1.999, 2.001]}, "ωB97M-V_chemical_potential_less_that_with_no_outer_waters_kJ_per_mol": -181.1}, {"hydrogen_bonds_given_to_the_outer_waters": 8, "hydrogen_bonds_taken_from_them": 1, "ωB97M-V_charge_on_them_e": 1.11, "B3LYP-D4_bonds_to_the_centre_Å": {"H₂O": [1.993, 2.0, 2.009, 2.01]}, "ωB97M-V_chemical_potential_less_that_with_no_outer_waters_kJ_per_mol": -176.1}]}, {"species": "C₃H₄N₂", "spin": "singlet", "the_ligands'_movable_protons_are_on": {"ring N": 1}, "most_positive_proton": {"on": "N", "ωB97M-V_charge_e": 0.364, "B3LYP-D4_bond_length_Å": 1.018}, "ωB97M-V_most_negative_donor's_charge_e": -0.49, "ωB97M-V_levels_eV": {"highest filled": -8.855, "lowest empty": 1.302}, "ωB97M-V_dipole_D": 5.42, "ωB97M-V_SMD_solvation_energy_kJ_per_mol": -39.2, "CCSD_T1_diagnostic": 0.0121, "B3LYP-D4_zero_point_energy_kJ_per_mol": 186.9, "symmetry_number": 1, "searched": {"relaxations by the learned potential": 132, "constitutions ranked by DFT": 1, "forms that DFT began to relax": 1}, "its_clusters_with_outer_waters": [{"hydrogen_bonds_given_to_the_outer_waters": 1, "hydrogen_bonds_taken_from_them": 1, "ωB97M-V_charge_on_them_e": -0.06, "ωB97M-V_chemical_potential_less_that_with_no_outer_waters_kJ_per_mol": 12.3}, {"hydrogen_bonds_given_to_the_outer_waters": 1, "hydrogen_bonds_taken_from_them": 2, "ωB97M-V_charge_on_them_e": -0.07, "ωB97M-V_chemical_potential_less_that_with_no_outer_waters_kJ_per_mol": 14.3}, {"hydrogen_bonds_given_to_the_outer_waters": 1, "hydrogen_bonds_taken_from_them": 2, "ωB97M-V_charge_on_them_e": -0.08, "ωB97M-V_chemical_potential_less_that_with_no_outer_waters_kJ_per_mol": 11.4}]}, {"species": "[Au(C₃H₄N₂)(H₂O)₃]³⁺", "spin": "singlet", "spins_tried": ["singlet"], "coordination_number": 4, "shape": "square planar", "opposite_each_other": ["H₂O and H₂O", "H₂O and ring N of C₃H₄N₂"], "bonds_to_the_centre": [{"donor": "ring N of C₃H₄N₂", "B3LYP-D4_lengths_Å": [1.975], "ωB97M-V_bond_orders": [0.55]}, {"donor": "H₂O", "B3LYP-D4_lengths_Å": [2.013, 2.016, 2.052], "ωB97M-V_bond_orders": [0.41, 0.4, 0.31]}], "ωB97M-V_charges_e": {"Au": 1.56, "C₃H₄N₂": 0.51, "H₂O, on average": 0.31}, "the_ligands'_movable_protons_are_on": {"ring N": 1}, "most_positive_proton": {"on": "O", "ωB97M-V_charge_e": 0.482, "B3LYP-D4_bond_length_Å": 0.982}, "ωB97M-V_levels_eV": {"highest filled": -10.127, "lowest empty": -2.75}, "ωB97M-V_dipole_D": 1.22, "ωB97M-V_SMD_solvation_energy_kJ_per_mol": -1886.9, "CCSD_T1_diagnostic": 0.0148, "B3LYP-D4_zero_point_energy_kJ_per_mol": 401.4, "symmetry_number": 2, "searched": {"relaxations by the learned potential": 176, "constitutions ranked by DFT": 4, "forms that DFT began to relax": 7}, "B3LYP-D4_harmonic_wavenumbers_cm⁻¹": "25i 81 120 131 142 163 176 224 235 251 289 303 486 500 532 620 625 698 727 730 755 793 867 896 920 933 943 971 982 1075 1096 1146 1230 1293 1372 1468 1550 1577 1594 1602 1606 3286 3296 3303 3568 3604 3617 3639 3675 3682 3707", "B3LYP-D4_atoms_Å": "Au 0.000 0.000 0.000; C -2.553 -1.958 2.585; C -1.970 -1.806 1.358; N -1.144 -0.696 1.452; C -1.217 -0.185 2.686; N -2.069 -0.942 3.381; H -3.260 -2.696 2.953; H -2.068 -2.385 0.444; H -0.682 0.685 3.060; O -1.586 0.341 -1.192; O 1.237 0.725 -1.468; O 1.592 -0.258 1.210; H -2.316 -0.781 4.359; H -2.259 0.918 -0.771; H -2.045 -0.485 -1.459; H 0.765 1.278 -2.124; H 1.673 0.006 -1.970; H 1.786 -1.205 1.380; H 2.412 0.141 0.847", "its_clusters_with_outer_waters": [{"hydrogen_bonds_given_to_the_outer_waters": 6, "hydrogen_bonds_taken_from_them": 1, "ωB97M-V_charge_on_them_e": 0.87, "B3LYP-D4_bonds_to_the_centre_Å": {"ring N of C₃H₄N₂": [1.996], "H₂O": [2.003, 2.003, 2.014]}, "ωB97M-V_chemical_potential_less_that_with_no_outer_waters_kJ_per_mol": -131.2}], "the_first_cluster's_B3LYP-D4_atoms_Å": "Au 0.000 0.000 0.000; C -1.852 -0.323 3.711; C -1.797 -0.572 2.367; N -0.637 0.014 1.892; C -0.003 0.604 2.908; N -0.726 0.411 4.017; H -2.584 -0.603 4.464; H -2.480 -1.114 1.721; H 0.936 1.149 2.854; O -1.900 0.228 -0.592; O 0.691 -0.001 -1.891; O 1.877 -0.193 0.672; H -0.472 0.759 4.942; H -2.050 1.233 -0.693; H -2.096 -0.202 -1.534; H 0.437 0.842 -2.451; H 0.379 -0.824 -2.437; H 2.353 -0.980 0.175; H 2.363 0.680 0.379; O 1.167 -3.787 -1.572; H 0.581 -4.073 -0.852; H 1.528 -4.610 -1.941; O 1.812 1.245 -5.424; H 1.791 0.261 -5.448; H 2.745 1.475 -5.292; O -0.019 -1.994 -3.284; H 0.339 -2.750 -2.758; H 0.541 -1.921 -4.095; O 3.484 0.160 -2.332; H 3.733 0.291 -3.260; H 2.506 0.114 -2.328; O 3.094 -2.028 -0.583; H 2.445 -2.666 -0.963; H 3.421 -1.495 -1.338; O 0.655 3.341 -1.008; H 0.842 4.290 -1.066; H 0.631 3.019 -1.941; O -2.422 1.981 -3.613; H -2.522 2.404 -2.732; H -2.960 2.501 -4.229; O -2.451 -0.688 -2.862; H -2.466 0.166 -3.351; H -1.664 -1.185 -3.177; O 1.603 -1.547 -5.451; H 1.269 -1.863 -6.307; H 2.464 -1.984 -5.344; O 0.281 2.003 -3.350; H -0.665 2.045 -3.632; H 0.833 1.784 -4.149; O 2.961 1.941 -0.190; H 2.185 2.485 -0.467; H 3.325 1.571 -1.023; O -2.079 2.781 -0.939; H -2.605 3.304 -0.315; H -1.144 3.093 -0.854"}], "run_times": ["a search by a learned potential (OrbMol-v2, with a cheap continuum), with single points by B3LYP-D4 in C-PCM water in PySCF, 3 runs (3 to 13 atoms): 18 to 87 s each on 8 vCPUs (AMD EPYC, Intel Xeon).", "relaxation of the likeliest forms by B3LYP-D4 in C-PCM water, in PySCF, 3 runs (3 to 13 atoms): 17 to 356 s each on 4 vCPUs (AMD EPYC).", "a search by a learned potential (OrbMol-v2, with a cheap continuum), with single points and forces by B3LYP-D4 in C-PCM water in PySCF, 2 runs (16 to 19 atoms): 75 to 299 s each on 8 vCPUs (AMD EPYC, Intel Xeon).", "relaxation of the likeliest forms by B3LYP-D4 in C-PCM water, in PySCF, 2 runs (16 to 19 atoms): 182 to 586 s each on 8 vCPUs (AMD EPYC).", "vibrations by B3LYP-D4 in C-PCM water, in PySCF, 3 runs (3 to 13 atoms): 5 to 308 s each on 4 vCPUs (AMD EPYC).", "def2-TZVPD single points in PySCF, in four functionals in SMD water, and in ωB97M-V also in C-PCM and a vacuum, 9 runs (3 to 19 atoms): 11 to 686 s each on 4 vCPUs (AMD EPYC).", "a search of outer waters by a learned potential (OrbMol-v2, with a cheap continuum), 7 runs (45 to 55 atoms): 633 to 1,417 s each on 32 vCPUs (AMD EPYC, Intel Xeon).", "relaxation with outer waters by B3LYP-D4 in C-PCM water, in PySCF, 7 runs (45 to 55 atoms): 362 to 1,217 s each on 16 vCPUs (AMD EPYC, Intel Xeon).", "vibrations with outer waters by B3LYP-D4 in C-PCM water, in PySCF, 11 runs (45 to 55 atoms): 932 to 2,532 s each on 32 vCPUs (AMD EPYC, Intel Xeon).", "def2-TZVPD single points in PySCF, in three functionals in SMD water, 7 runs (45 to 55 atoms): 519 to 1,754 s each on 16 vCPUs (AMD EPYC, Intel Xeon).", "vibrations by B3LYP-D4 in C-PCM water, in PySCF (19 atoms): 416 s on 16 vCPUs (AMD EPYC)."]}